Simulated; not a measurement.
{"formula": "PdZrF6", "space_group": "P-31c", "property": "lattice thermal conductivity", "of": {"temperature_K": 300}, "method": {"name": "the phonons' Boltzmann equation with three-phonon, four-phonon and isotope scattering but none by spins, and wave-like tunnelling between branches, on forces from r²SCAN", "program": "The DFT code, phono3py 4.13 and FourPhonon 1.3, with our own scripts for the force constants", "known_error": "In our test of r²SCAN near 300 K on 44 crystals that are bonded in three dimensions, it lay typically 13% above single crystals' measured values and 50% above polycrystals', and one in ten was off by a factor of 2. None of those was a metal or a magnet, or held hydrogen."}, "notes": ["The crystal is taken as perfectly ordered, and any mixing of its elements on one kind of site, as in a solid solution, would usually lower the conductivity, and greatly if their masses differ widely.", "The conductivity is a mean over directions, for the perfect lattice as it is at 0 K, whether or not that survives to this temperature.", "The force constants were fitted to the forces in 44 randomly displaced supercells, with Born charges found by perturbation theory with PBEsol+U, on the crystal as relaxed in that, with a U of 3.5 eV on Pd.", "The strongest bonds set the cubic forces' share, which says little of a loosely held atom.", "The carriers' medians are weighted by the heat that each mode carries, and that of the free path needn't be the product of the other two. These medians follow whichever modes still carry the heat, so more scattering can raise them.", "Branches are counted from the lowest at each wavevector.", "The phonons' mesh has 405 wavevectors, and a listed mode's share of the heat is that of all its equivalent wavevectors together. The modes nearest Γ also stand for the longer waves that the mesh misses, so their shares, and those of the lowest frequencies, depend on the mesh. The four-phonon rates are sampled at random, so the lifetime and share of a mode that is scattered mostly that way can be far off.", "Tunnelling between branches is in the conductivity, and is left out of the shares of the heat and of the medians.", "The heat capacity and the diffusivity too are the vibrations' alone.", "Wavevectors q are in the reciprocal axes of the conventional cell.", "The remaining notes are on the crystal's structure and ground state.", "r²SCAN can choose the wrong magnetic order, or give one to a crystal that really has none."], "caution": "The crystal's structure or ground state is in some doubt; see the notes after the results.", "values": {"conductivity_W_per_m_K": 2.6, "conductivity_by_axis_W_per_m_K": {"a": 2.1, "b": 2.1, "c": 3.6}, "isotopically_pure_conductivity_W_per_m_K": 2.6, "conductivity_in_100_nm_grains_W_per_m_K": 2.2, "conductivity_by_axis_within_one_100_nm_grain_W_per_m_K": {"a": 1.7, "b": 1.7, "c": 3.0}, "frequency_below_which_heat_is_carried_in_100_nm_grains_cm-1": {"50%": 53, "90%": 133}, "percent_of_heat_by_the_lowest_three_branches_in_100_nm_grains": 64, "lattice_thermal_diffusivity_mm2_per_s": 1.1, "isochoric_heat_capacity_MJ_per_m3_K": 2.44, "heat_carriers": {"median_free_path_nm": 15, "median_speed_km_per_s": 1.9, "median_lifetime_ps": 7.6, "percent_of_heat_capacity_that_carries_half_the_heat": 1.4}, "frequency_below_which_heat_is_carried_cm-1": {"50%": 44, "90%": 122}, "percent_of_heat_by_frequency_cm-1": {"0 to 20": 10, "20 to 40": 31, "40 to 60": 25, "60 to 80": 15, "80 to 100": 4, "100 to 120": 4, "120 to 140": 3, "140 to 160": 1, "160 to 180": 1, "over 180": 4}, "percent_of_heat_by_branch": {"1": 26, "2": 23, "3": 22, "4": 6, "5": 4, "6": 2, "7 to 48": 16}, "modes_that_carry_the_most_heat": [{"branch": 2, "at": "q = (1/9, 0, 1/5)", "equivalent_wavevectors": 12, "frequency_cm-1": 24, "speed_km_per_s": 2.6, "lifetime_ps": 20, "percent_of_heat": 5.0}, {"branch": 3, "at": "q = (1/9, 0, 0)", "equivalent_wavevectors": 6, "frequency_cm-1": 26, "speed_km_per_s": 3.0, "lifetime_ps": 22, "percent_of_heat": 4.4}, {"branch": 1, "at": "q = (1/9, 0, 0)", "equivalent_wavevectors": 6, "frequency_cm-1": 14, "speed_km_per_s": 1.7, "lifetime_ps": 60, "percent_of_heat": 3.7}, {"branch": 1, "at": "q = (1/9, 0, 1/5)", "equivalent_wavevectors": 12, "frequency_cm-1": 18, "speed_km_per_s": 1.7, "lifetime_ps": 36, "percent_of_heat": 3.7}, {"branch": 3, "at": "q = (1/9, 0, 1/5)", "equivalent_wavevectors": 12, "frequency_cm-1": 42, "speed_km_per_s": 3.6, "lifetime_ps": 7.7, "percent_of_heat": 3.6}, {"branch": 3, "at": "q = (0, 0, 1/5)", "equivalent_wavevectors": 2, "frequency_cm-1": 27, "speed_km_per_s": 4.0, "lifetime_ps": 31, "percent_of_heat": 3.0}, {"branch": 2, "at": "q = (1/9, 0, 0)", "equivalent_wavevectors": 6, "frequency_cm-1": 24, "speed_km_per_s": 2.7, "lifetime_ps": 18, "percent_of_heat": 2.9}, {"branch": 1, "at": "q = (1/9, 0, 2/5)", "equivalent_wavevectors": 12, "frequency_cm-1": 32, "speed_km_per_s": 2.6, "lifetime_ps": 14, "percent_of_heat": 2.8}], "heat_capacity_weighted_anharmonic_linewidth_percent_of_frequency": 3.8, "cubic_forces_at_classical_thermal_displacements_percent_of_harmonic": 22, "four_phonon_percent_of_heat_carrying_phonons_scattering": 18, "tunnelling_percent_of_conductivity": 13}, "structure": {"cell": {"a": 5.169, "c": 10.053}, "sites": [["Pd", "2c", "1/3", "2/3", 0.25], ["Zr", "2b", 0, 0, 0], ["F", "12i", 0.0135, 0.3226, 0.1181]], "relaxed_in": "r²SCAN", "starting_structure": "a calculated one from the Alexandria database"}, "ground_state": {"method": "r²SCAN", "program": "dft", "energy_above_hull_meV_per_atom": 47, "magnetic_order": "antiferromagnetic"}, "notes_on_the_results": {"notes": ["The forces are those of the antiferromagnetic state that was calculated, at 0 K. Its spins then have less symmetry than the crystal, so the fit averages the force constants over their domains, and misses the harmonic forces by 0.3%. Heat that the spins carry is left out, and so is their scattering of phonons. That scattering would lower the lattice's part, above all where the spins are disordered. In our test at 300 K, MnF₂, MnO and MnTe, and NiO and Fe₂O₃ with a U, came out at 0.7 to 1.4 times their measured conductivities, but Cr₂O₃ at 3.4 times.", "The conductivity would be 20% higher without four-phonon scattering, and unchanged in the relaxation-time approximation.", "Our own correction for the longest sound waves, which phono3py's mesh samples poorly, gives 11% of the conductivity.", "The grains' walls are taken to scatter every phonon. The conductivity in grains includes 0.35 W/(m K) of tunnelling, which was calculated again with the walls' scattering added to the modes' widths. The values by axis within one grain include tunnelling.", "Tunnelling isn't calculated again for the mean values without four-phonon scattering and with one isotope of each element, but is held at 0.35 W/(m K).", "By the fitted force constants, the lowest optical mode at Γ is 73 cm⁻¹, moving the atoms mostly perpendicular to c, with 70% of its kinetic energy on F and 30% on Zr; and the lowest mode of the waves that double the cell, at M, is 44 cm⁻¹, moving the atoms mostly perpendicular to c, with 35% of its kinetic energy on Pd, 33% on F and 32% on Zr. A mode can be low because its atoms are heavy, so these shares needn't show which atom is held most loosely.", "A separate calculation of its harmonic spectrum, by frozen waves, found no imaginary mode at its own wavevectors.", "The remaining notes are on the crystal's structure and ground state.", "Another structure of this formula, one from the Materials Project in space group R-3, lies 7 meV per atom below the crystal.", "Without a U, the gap in r²SCAN of a compound with moments on an open d shell can be several times too narrow."]}, "run_times": {"this_property": ["Drawing of randomly displaced supercells: 2 s on 4 vCPUs (AMD EPYC).", "r²SCAN single point, 48 runs (spin-polarised): from 24 s (160 atoms, 2 k-points) to 2.3 min (160 atoms, 4 k-points) on 16 vCPUs, summing to 51 min.", "PBEsol+U single point (32 atoms, 24 k-points, spin-polarised): 53 s on 4 vCPUs (Intel Xeon).", "PBEsol+U single point (32 atoms, 90 k-points, spin-polarised): 41 s on 16 vCPUs (Intel Xeon).", "PBEsol+U relaxation (32 atoms, 24 k-points, spin-polarised, 6 steps): 32 s on 16 vCPUs (Intel Xeon).", "PBEsol+U single point with band energies, 2 runs (32 atoms, 90 k-points, spin-polarised): 33 s (bands at 28 k-points) and 84 s (bands at 76 k-points) on 16 vCPUs.", "PBEsol+U DFPT permittivity and Born charges with their ground state (32 atoms, 45 k-points, further k-points of its own for the field's response, spin-polarised): 2.8 min on 16 vCPUs (Intel Xeon).", "phono3py and FourPhonon, phonon Boltzmann transport with three-phonon scattering and randomly sampled four-phonon processes, after a fit of force constants to given forces (16 atoms, 405 three-phonon q-points): 2.6 min on 16 vCPUs (AMD EPYC).", "Together these used 16 vCPU-hours."]}}